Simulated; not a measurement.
{"molecule": "CoH(CO)", "what": "How carbonylhydridocobalt ionises, takes up an electron and breaks into ions, in the gas", "formula": "CHCoO", "ligands": {"CO": "carbonyl"}, "about": "Each species is calculated as one molecule in vacuum, in its lowest form found. Molecules are chosen to fill series, and some have never been made.", "series": ["The ions of MH(CO), in the gas", "The ions of Co(CO)X, in the gas", "The ions of CoHL (L neutral), in the gas", "The ions of CoH(CO)ₙ, in the gas", "Ions by the loss of H from MH(CO), in the gas", "Ions by the loss of X from Co(CO)X, in the gas", "Ions by the loss of H from CoHL (L neutral), in the gas", "Ions by the loss of H from CoH(CO)ₙ, in the gas", "Ions by the loss of CO from MH(CO), in the gas", "Ions by the loss of CO from Co(CO)X, in the gas", "Ions by the loss of L from CoHL (L neutral), in the gas", "Ions by the loss of CO from CoH(CO)ₙ, in the gas"], "method": {"program": "PySCF 2.15.1, with density fitting. Our own code converges most of its orbitals, by direct minimisation, moves the atoms, and does some of its sums in a faster order.", "structures": "Relaxed in ωB97X-D3(BJ) and def2-TZVP (def2-SVP on C and H past 12 atoms), with core potentials beyond Kr, and with diffuse s and p functions for an anion. Differences of its forces gave the harmonic vibrations. Hirshfeld's charges and spins rest on spherical, spin-restricted Hartree–Fock atoms in their ground configurations, with fractional fillings.", "search": "A neutral's shapes, conformers and spins were searched with the learned potential OrbMol-v2, and then with DFT. Each ion was relaxed in its likely spins, first in def2-SVP, from the neutral's structure, from forms that the potential proposed and, with up to 8 atoms, from stretched and bent ones. It's the lowest form that any start reached, even if its bonds changed. Other isomers weren't searched for, and may lie lower.", "energies": "Differences of single points on those structures, with all electrons and scalar relativity (X2C), in x2c-TZVPPall with diffuse s, p and d functions (on H, x2c-TZVPall with a diffuse s). Each electronic state is the lowest found in ωB97X-D3(BJ), and the other methods start from it. Open shells are unrestricted, and so is a singlet where that was found to lower it. The main method is ωB97M-V, whose VV10 term is added after convergence, and B2GP-PLYP is a double hybrid. Each species has the spin that is lowest in ωB97M-V, unless all three other functionals put another lower. PBE0, and r²SCAN more so, tend to spread a hole or an extra electron too widely, which makes such ions too stable. An anion counts only if it holds its electron, in ωB97M-V and at its own structure, since the energy of one that doesn't depends on the basis.", "CCSD(T)": "On BHandHLYP's determinant of the same state, in x2c-QZVPPall with diffuse s to f functions (on H, x2c-TZVPPall with diffuse s and p). The empty orbitals are cut to the natural ones with fillings over about 10⁻⁴, and MP2 adds the rest. The valence is correlated, with the outer core of groups 1 to 12 and the filled d shell of groups 13 and 14. It isn't extrapolated to a complete basis.", "shared_terms": "Every method's value includes the same spin–orbit shift, from two-component X2C with Boettger's screening, in a split-valence basis, with 30% exact and 70% non-collinear Slater exchange, whose spin part is scaled where a transition metal's spin would otherwise change. In tests that scaling itself lowered a state by up to 0.14 eV (2% of an ionisation energy), and which states had it isn't recorded. The shift can also miss much of a degenerate level's lowering, which matters most in small radicals of heavy metals. Adiabatic values and thresholds are for 0 K, with the same unscaled zero-point energies. Vertical ones have none. An affinity is positive where the anion lies below the neutral.", "neutrals_whose_search_was_refined_in_PBE0-D3(BJ)_in_dft": ["CO"]}, "checks_against_measurements": ["On 24 measured vertical ionisation energies of transition metals' compounds (d⁰ and d¹⁰ halides and oxides, metallocenes and two carbonyls), ωB97M-V is off by a mean of 0.22 eV (2.3%), which passes the limit of 5% that was set beforehand, as do its trends. It had no case like this one, so this counts as unchecked.", "On 23 measured adiabatic ionisation energies of transition metals' compounds (small oxides, carbonyls, Cp compounds and three monofluorides), ωB97M-V is off by a mean of 0.22 eV (2.9%), which passes the limit of 5% that was set beforehand, as do its trends. It had no case like this one, so this counts as unchecked.", "On 36 measured adiabatic electron affinities of transition metals' compounds (mostly oxides and carbonyls, with only two halides), ωB97M-V is off by a mean of 0.20 eV (9.8%), which passes the limit of 12% that was set beforehand, as do its trends. It had no case like this one, so this counts as unchecked.", "On 14 measured vertical detachment energies (two thirds of them of metal halides' closed-shell anions), ωB97M-V is off by a mean of 0.13 eV (2.7%), but that is too few to judge. It gave no value for 1 more. Its mean signed error is -2.0%, and its largest is 0.22 eV. Its differences between related molecules are 17% off, and 5 of the 5 that are clearly not zero have the right sign. The other methods' mean errors are PBE0-D3(BJ) 11.1% on 14, r²SCAN-D4 15.0% on 14, B2GP-PLYP-D3(BJ) 5.4% on 14, CCSD(T) 1.2% on 14.", "On 16 measured thresholds of dissociative ionisation (of halomethanes, three hydrides and three carbonyls), ωB97M-V is off by a mean of 0.25 eV (2.1%), which passes the limit of 3% that was set beforehand, as do its trends. It had no case like this one, so this counts as unchecked.", "Vertical affinities and the other thresholds have no check of their own."], "check_of_the_search": "120 of these molecules, of up to 25 atoms, were drawn at random and calculated again from other starts, with twice the search. Of 63 main-group ones, 59 kept their ionisation energies and adiabatic affinity within 0.05 eV (about 0.5% of an ionisation energy), and in 1 a value changed by over 0.2 eV or only one search found the ion. Of 57 with a transition metal, 54 kept their ionisation energies and adiabatic affinity within 0.05 eV (about 0.5% of an ionisation energy), and in none a value changed by over 0.2 eV or only one search found the ion.", "check_in_a_second_code": "Psi4 1.11 repeated ωB97M-V's single points for 56 small molecules drawn at random, from its own first guess and with no search for the electronic state. Of 99 adiabatic ionisation energies and affinities, 88 agree within 0.02 eV (about 0.2% of an ionisation energy, or 1% of an affinity), and 9 differ by over 0.1 eV. In 8 of those Psi4's total energies are the higher, as they would be if it stopped in a higher state. The median difference is 0.3 meV. ", "doubts": ["Some of these results are doubtful; see the notes after them."], "ionisation": {"vertical_ionisation_energy": {"eV": {"ωB97M-V": 8.71, "PBE0-D3(BJ)": 8.75, "r²SCAN-D4": 9.09, "B2GP-PLYP-D3(BJ)": 9.13, "CCSD(T)": 8.72}, "agreement": "They agree on its sign, and span 0.42 eV (5% of ωB97M-V's).", "of_which_eV": {"spin–orbit": 0.0}}, "adiabatic_ionisation_energy": {"eV": {"ωB97M-V": 8.13, "PBE0-D3(BJ)": 8.27, "r²SCAN-D4": 8.7, "B2GP-PLYP-D3(BJ)": 8.66, "CCSD(T)": 8.27}, "agreement": "They agree on its sign, and span 0.57 eV (7% of ωB97M-V's).", "of_which_eV": {"zero-point": -0.03, "spin–orbit": 0.0}}, "the_ion's_relaxation_from_the_neutral's_structure_in_ωB97M-V_eV": -0.55, "the_orbital_that_is_emptied_in_ωB97M-V": {"percent_on": {"Co 3d": 95}, "rms_radius_Å": 0.9, "without_that_electron_it_is_a": "quartet"}}, "attachment": {"vertical_electron_affinity": {"eV": {"ωB97M-V": 0.74, "PBE0-D3(BJ)": 0.78, "r²SCAN-D4": 1.05, "B2GP-PLYP-D3(BJ)": 0.38, "CCSD(T)": 0.99}, "agreement": "They agree on its sign, and span 0.67 eV (91% of ωB97M-V's).", "of_which_eV": {"spin–orbit": 0.0}}, "adiabatic_electron_affinity": {"eV": {"ωB97M-V": 1.0, "PBE0-D3(BJ)": 1.06, "r²SCAN-D4": 1.37, "B2GP-PLYP-D3(BJ)": 0.31, "CCSD(T)": 1.34}, "agreement": "They agree on its sign, and span 1.06 eV (106% of ωB97M-V's).", "of_which_eV": {"zero-point": 0.02, "spin–orbit": 0.0}}, "anion's_vertical_detachment_energy": {"eV": {"ωB97M-V": 1.25, "PBE0-D3(BJ)": 1.25, "r²SCAN-D4": 1.48, "B2GP-PLYP-D3(BJ)": 0.46, "CCSD(T)": 1.46}, "agreement": "They agree on its sign, and span 1.02 eV (82% of ωB97M-V's).", "of_which_eV": {"spin–orbit": 0.0}}, "the_ion's_relaxation_from_the_neutral's_structure_in_ωB97M-V_eV": -0.24, "the_extra_electron's_orbital_in_the_relaxed_anion_in_ωB97M-V": {"percent_on": {"Co 3d": 64, "Co 4s": 33}, "rms_radius_Å": 1.4, "without_that_electron_it_is_a": "triplet"}}, "breaking": {"a_threshold_is": "The least energy that an electron has to bring, for two parts at rest in their lowest forms. An ion can appear later than that, since no barrier or rate of breaking is calculated, and attachment happens only at the molecule's resonances, which aren't calculated either. A negative threshold means that the step gives out energy. To break a bond into neutrals or an ion pair, an electron usually has to excite the molecule first, which can take several eV more than the energy given. Only the breaks that are listed were calculated, and another, such as one within a ligand or the loss of H2 or HX, may need less.", "breaks": [{"parts": [{"species": "Co(CO)", "name": "carbonylcobalt", "spins": {"Co(CO)": "doublet", "Co(CO)⁺": "triplet", "Co(CO)⁻": "triplet"}, "in_ωB97M-V_eV": {"adiabatic ionisation energy": 6.61, "adiabatic electron affinity": 0.61}}, {"species": "H", "name": "hydrogen atom", "spins": {"H": "doublet", "H⁺": "singlet", "H⁻": "singlet"}, "in_ωB97M-V_eV": {"adiabatic ionisation energy": 13.45, "adiabatic electron affinity": 0.76}}], "thresholds": [{"bond dissociation energy at 0 K": "CoH(CO) → Co(CO) + H", "eV": {"ωB97M-V": 3.06, "PBE0-D3(BJ)": 2.99, "r²SCAN-D4": 2.97, "B2GP-PLYP-D3(BJ)": 3.2, "CCSD(T)": 2.96}, "agreement": "They agree on its sign, and span 0.24 eV (8% of ωB97M-V's).", "of_which_eV": {"zero-point": -0.17, "spin–orbit": 0.0}}, {"dissociative ionisation": "e⁻ + CoH(CO) → Co(CO)⁺ + H + 2 e⁻", "eV": {"ωB97M-V": 9.68, "PBE0-D3(BJ)": 9.78, "r²SCAN-D4": 10.24, "B2GP-PLYP-D3(BJ)": 9.85, "CCSD(T)": 9.9}, "agreement": "They agree on its sign, and span 0.56 eV (6% of ωB97M-V's).", "of_which_eV": {"zero-point": -0.17, "spin–orbit": 0.0}, "dissociation_energy_of_CoH(CO)⁺_into_these_in_ωB97M-V_eV": 1.55}, {"dissociative ionisation": "e⁻ + CoH(CO) → Co(CO) + H⁺ + 2 e⁻", "eV": {"ωB97M-V": 16.52, "PBE0-D3(BJ)": 16.63, "r²SCAN-D4": 16.57, "B2GP-PLYP-D3(BJ)": 16.77, "CCSD(T)": 16.56}, "agreement": "They agree on its sign, and span 0.25 eV (2% of ωB97M-V's).", "of_which_eV": {"zero-point": -0.17, "spin–orbit": 0.0}, "dissociation_energy_of_CoH(CO)⁺_into_these_in_ωB97M-V_eV": 8.39}, {"dissociative attachment": "e⁻ + CoH(CO) → Co(CO)⁻ + H", "eV": {"ωB97M-V": 2.45, "PBE0-D3(BJ)": 2.18, "r²SCAN-D4": 1.97, "B2GP-PLYP-D3(BJ)": 2.39, "CCSD(T)": 1.99}, "agreement": "They agree on its sign, and span 0.48 eV (20% of ωB97M-V's).", "of_which_eV": {"zero-point": -0.18, "spin–orbit": 0.0}, "dissociation_energy_of_CoH(CO)⁻_into_these_in_ωB97M-V_eV": 3.45}, {"dissociative attachment": "e⁻ + CoH(CO) → Co(CO) + H⁻", "eV": {"ωB97M-V": 2.3, "PBE0-D3(BJ)": 2.41, "r²SCAN-D4": 2.29, "B2GP-PLYP-D3(BJ)": 2.69, "CCSD(T)": 2.24}, "agreement": "They agree on its sign, and span 0.45 eV (20% of ωB97M-V's).", "of_which_eV": {"zero-point": -0.17, "spin–orbit": 0.0}, "dissociation_energy_of_CoH(CO)⁻_into_these_in_ωB97M-V_eV": 3.3}, {"ion pair": "e⁻ + CoH(CO) → Co(CO)⁺ + H⁻ + e⁻", "eV": {"ωB97M-V": 8.92, "PBE0-D3(BJ)": 9.2, "r²SCAN-D4": 9.57, "B2GP-PLYP-D3(BJ)": 9.34, "CCSD(T)": 9.18}, "agreement": "They agree on its sign, and span 0.65 eV (7% of ωB97M-V's).", "of_which_eV": {"zero-point": -0.17, "spin–orbit": 0.0}}]}, {"parts": [{"species": "CoH", "name": "cobalt monohydride", "spins": {"CoH": "triplet", "CoH⁺": "quartet", "CoH⁻": "quartet"}, "in_ωB97M-V_eV": {"adiabatic ionisation energy": 8.07, "adiabatic electron affinity": 0.5}}, {"species": "CO", "name": "carbon monoxide", "spins": {"CO": "singlet", "CO⁺": "doublet"}, "in_ωB97M-V_eV": {"adiabatic ionisation energy": 14.21}, "notes": ["No form of CO⁻ was found that holds its electron and lies less than 1 eV above CO, in ωB97X-D3(BJ) and without zero-point energy."]}], "thresholds": [{"bond dissociation energy at 0 K": "CoH(CO) → CoH + CO", "eV": {"ωB97M-V": 1.23, "PBE0-D3(BJ)": 1.58, "r²SCAN-D4": 1.95, "B2GP-PLYP-D3(BJ)": 2.35, "CCSD(T)": 1.58}, "agreement": "They agree on its sign, and span 1.12 eV (91% of ωB97M-V's).", "of_which_eV": {"zero-point": -0.12, "spin–orbit": 0.0}}, {"dissociative ionisation": "e⁻ + CoH(CO) → CoH⁺ + CO + 2 e⁻", "eV": {"ωB97M-V": 9.3, "PBE0-D3(BJ)": 9.53, "r²SCAN-D4": 10.14, "B2GP-PLYP-D3(BJ)": 9.85, "CCSD(T)": 9.49}, "agreement": "They agree on its sign, and span 0.84 eV (9% of ωB97M-V's).", "of_which_eV": {"zero-point": -0.11, "spin–orbit": 0.0}, "dissociation_energy_of_CoH(CO)⁺_into_these_in_ωB97M-V_eV": 1.17}, {"dissociative ionisation": "e⁻ + CoH(CO) → CoH + CO⁺ + 2 e⁻", "eV": {"ωB97M-V": 15.45, "PBE0-D3(BJ)": 15.55, "r²SCAN-D4": 15.78, "B2GP-PLYP-D3(BJ)": 16.38, "CCSD(T)": 15.58}, "agreement": "They agree on its sign, and span 0.93 eV (6% of ωB97M-V's).", "of_which_eV": {"zero-point": -0.12, "spin–orbit": 0.0}, "dissociation_energy_of_CoH(CO)⁺_into_these_in_ωB97M-V_eV": 7.31}, {"dissociative attachment": "e⁻ + CoH(CO) → CoH⁻ + CO", "eV": {"ωB97M-V": 0.73, "PBE0-D3(BJ)": 0.93, "r²SCAN-D4": 1.19, "B2GP-PLYP-D3(BJ)": 1.66, "CCSD(T)": 0.94}, "agreement": "They agree on its sign, and span 0.93 eV (127% of ωB97M-V's).", "of_which_eV": {"zero-point": -0.14, "spin–orbit": 0.0}, "dissociation_energy_of_CoH(CO)⁻_into_these_in_ωB97M-V_eV": 1.73}, {"ion pair": "e⁻ + CoH(CO) → CoH⁻ + CO⁺ + e⁻", "eV": {"ωB97M-V": 14.94, "PBE0-D3(BJ)": 14.91, "r²SCAN-D4": 15.03, "B2GP-PLYP-D3(BJ)": 15.68, "CCSD(T)": 14.94}, "agreement": "They agree on its sign, and span 0.77 eV (5% of ωB97M-V's).", "of_which_eV": {"zero-point": -0.14, "spin–orbit": 0.0}}]}], "notes": ["In ωB97M-V the lowest dissociative ionisation here is e⁻ + CoH(CO) → CoH⁺ + CO + 2 e⁻, at 9.30 eV. It's the lowest in the other methods too.", "In ωB97M-V the lowest dissociative attachment here is e⁻ + CoH(CO) → CoH⁻ + CO, at 0.73 eV. It's the lowest in the other methods too."]}, "structures": [{"species": "CoH(CO)", "spin": "triplet", "⟨S²⟩_in_ωB97M-V": 2.05, "spins_relaxed": ["singlet", "triplet"], "starts_relaxed": {"by the learned potential": 38, "by DFT": 12}, "in_ωB97X-D3(BJ)": {"parts": [{"part": "Co", "count": 1, "Hirshfeld_charge_e": 0.19, "Hirshfeld_spin": 2.1}, {"part": "H", "count": 1, "distances_Å": {"Co–H": 1.591}, "Hirshfeld_charge_e": -0.2, "Hirshfeld_spin": -0.01}, {"part": "CO", "count": 1, "distances_Å": {"Co–C": 1.843}, "Hirshfeld_charge_e": 0.01, "Hirshfeld_spin": -0.08}], "angles_degrees": {"C–Co–H": [180]}, "zero_point_energy_eV": 0.371, "harmonic_wavenumbers_cm⁻¹": "240 246 450 555 556 1759 2180", "atoms_Å": "Co 0.000 0.000 0.000; H -1.119 -1.006 -0.515; C 1.296 1.166 0.596; O 2.093 1.885 0.965"}}, {"species": "CoH(CO)⁺", "spin": "quartet", "⟨S²⟩_in_ωB97M-V": 3.76, "spins_relaxed": ["doublet", "quartet"], "electronic_energies_of_other_low_spins_over_this_one_eV": {"doublet": {"ωB97M-V": 0.17, "PBE0-D3(BJ)": 0.2, "r²SCAN-D4": -0.13, "B2GP-PLYP-D3(BJ)": -0.01}}, "starts_relaxed": {"by the learned potential": 22, "by DFT": 9}, "in_ωB97X-D3(BJ)": {"parts": [{"part": "Co", "count": 1, "Hirshfeld_charge_e": 0.72, "Hirshfeld_spin": 2.79}, {"part": "H", "count": 1, "distances_Å": {"Co–H": 1.529}, "Hirshfeld_charge_e": -0.03, "Hirshfeld_spin": 0.16}, {"part": "CO", "count": 1, "distances_Å": {"Co–C": 2.106}, "Hirshfeld_charge_e": 0.31, "Hirshfeld_spin": 0.05}], "angles_degrees": {"C–Co–H": [133]}, "zero_point_energy_eV": 0.338, "harmonic_wavenumbers_cm⁻¹": "223 269 273 383 1950 2360", "atoms_Å": "Co 0.000 0.000 0.000; H -1.211 -0.933 0.045; C 0.785 1.420 1.343; O 1.158 2.156 2.089"}}, {"species": "CoH(CO)⁻", "spin": "doublet", "⟨S²⟩_in_ωB97M-V": 1.04, "spins_relaxed": ["doublet", "quartet"], "starts_relaxed": {"by the learned potential": 28, "by DFT": 8}, "in_ωB97X-D3(BJ)": {"parts": [{"part": "Co", "count": 1, "Hirshfeld_charge_e": -0.3, "Hirshfeld_spin": 1.43}, {"part": "H", "count": 1, "distances_Å": {"Co–H": 1.641}, "Hirshfeld_charge_e": -0.28, "Hirshfeld_spin": 0.0}, {"part": "CO", "count": 1, "distances_Å": {"Co–C": 1.701}, "Hirshfeld_charge_e": -0.42, "Hirshfeld_spin": -0.43}], "angles_degrees": {"C–Co–H": [180]}, "zero_point_energy_eV": 0.352, "harmonic_wavenumbers_cm⁻¹": "257 261 568 584 584 1494 1923", "atoms_Å": "Co 0.000 0.000 0.000; H -1.146 -1.052 -0.524; C 1.187 1.091 0.542; O 2.008 1.846 0.920"}}], "notes_on_the_results": {"doubts": ["ωB97M-V is 0.46 eV from CCSD(T) for e⁻ + CoH(CO) → Co(CO)⁻ + H (and over 0.35 eV for 1 more threshold), so the main value is unsure.", "CCSD(T) is unsure, since its triples move it by 0.68 eV for e⁻ + CoH(CO) → CoH⁺ + CO + 2 e⁻.", "The double hybrid lies 0.80 eV outside the other functionals' range for the anion's vertical detachment energy (and over 0.6 eV for the adiabatic electron affinity and 1 threshold). Either side may be wrong, as where one determinant describes a species badly.", "The methods disagree on the spin of CoH(CO)⁺: the doublet is lower in r²SCAN-D4, by up to 0.13 eV. The relaxed CoH(CO)⁺ is taken as the quartet in every method.", "In ωB97M-V, CoH(CO)⁻ is a mixture of spins (⟨S²⟩ is 1.04, against 0.75 for a pure doublet), and no energy is corrected for that.", "In ωB97M-V, Co(CO) is a mixture of spins (⟨S²⟩ is 0.99, against 0.75 for a pure doublet), and no energy is corrected for that.", "In ωB97M-V, Co(CO)⁻ is a mixture of spins (⟨S²⟩ is 2.25, against 2.00 for a pure triplet), and no energy is corrected for that.", "In the reference determinant of CCSD(T), CoH is a mixture of spins (⟨S²⟩ is 2.36, against 2.00 for a pure triplet), which makes CCSD(T) and B2GP-PLYP-D3(BJ) less sure.", "In B2GP-PLYP-D3(BJ), CoH slid away from the electronic state that it started in.", "The methods disagree on the spin of CoH⁻: the doublet is lower in B2GP-PLYP-D3(BJ), by up to 0.23 eV. The relaxed CoH⁻ is taken as the quartet in every method.", "In ωB97M-V, CoH(CO)⁻ at the neutral's structure is a mixture of spins (⟨S²⟩ is 1.26, against 0.75 for a pure doublet), and no energy is corrected for that."]}, "run_times": ["search over shapes, conformers and spins, with the learned potential OrbMol-v2, 3 runs (2 to 4 atoms): 10 to 22 s each on 4 vCPUs (AMD EPYC).", "ωB97X-D3(BJ) relaxations of a neutral species, with its vibrations, and its single points in four functionals and with spin–orbit coupling, and its ions at that structure, its Hartree–Fock orbitals and its dipole in small fields, in PySCF, 5 runs (1 to 4 atoms): 6 to 681 s each on 4 vCPUs (AMD EPYC).", "CCSD(T) in a quadruple-zeta basis, in PySCF, 12 runs (3 to 4 atoms): 70 to 363 s each on 8 vCPUs (AMD EPYC, Intel Xeon).", "search over the ions' shapes, conformers and spins, with the learned potential OrbMol-v2, 2 runs (3 to 4 atoms): 14 to 27 s each on 4 vCPUs (AMD EPYC).", "ωB97X-D3(BJ) relaxations of a cation, with its vibrations, and its single points in four functionals and with spin–orbit coupling, in PySCF, 5 runs (1 to 4 atoms): 4 to 370 s each on 4 vCPUs (AMD EPYC).", "ωB97X-D3(BJ) relaxations of an anion, with its vibrations, and its single points in four functionals and with spin–orbit coupling, in PySCF, 4 runs (1 to 4 atoms): 4 to 441 s each on 4 vCPUs (AMD EPYC).", "CCSD(T) in a quadruple-zeta basis, in PySCF, 8 runs (1 to 2 atoms): 4 to 41 s each on 4 vCPUs (AMD EPYC).", "ωB97X-D3(BJ) relaxations of an anion, in PySCF (2 atoms): 14 s on 4 vCPUs (AMD EPYC)."]}